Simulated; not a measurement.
{"material": "Ibam V₆Si₅(110) on Pm-3m TiIr₃(110)", "family": "joints between two conductors", "design": {"substrate": "TiIr3", "film": "V6Si5", "fit": 1}, "method": "One abrupt interface between two stoichiometric slabs in vacuum, at 0 K, with the film strained to the substrate. Indices are on the axes of each space group's standard setting. Each crystal was relaxed beforehand in r²SCAN+rVV10 in VASP. The learned potential PET-MAD ranked its faces and endings, and with D3 chose the arrangement, and but for magnetic metals and some other magnets set the film's thinning and inner displacements and each slab's far face, which DFT holds as they are. r²SCAN+rVV10 in our DFT code (PAW, 480 eV, dipole correction) relaxed up to 6 Å on each side of the interface, and the same atoms of each slab alone, for up to three pairs of endings. The values are those of the pair with the highest work of separation less the cost of its two cuts, which is the potential's less what the bare slabs gain in DFT.", "check_against_measurements": {"summary": "The works were compared with published values for 30 pairs. The 6 pairs of solid elements, whose values rest on estimated surface energies, were 0.27 J/m² off (root mean square), but the 24 of a metal on a carbide, nitride or boride, mostly measured as liquid drops and then raised by 28% (the median by which the solid metals' calculated surface energies exceed their liquids' measured surface tensions), were 1.3 J/m² too high on average, and their differences hardly beat predicting none (1.15 against 1.26 J/m²). The work functions of 41 faces, nearly all of elements, were 0.31 eV off, and 0.11 eV too low on average. Works between other compounds, and the distance, are unchecked. About a fifth of the library was added after this comparison: most of its magnets, ordered alloys and semimetals, every crystal of over 24 atoms, and those with Pr, Nd or a noble gas.", "properties": {"work of separation": {"bar": "missed, with an error in a change of 1.18 J/m², against a bar of 0.45 and 1.44 for predicting no change", "least_change_taken_as_resolved": "1.45 J/m²"}, "contact potential": {"bar": "missed, with an error in a change of 0.41 eV, against a bar of 0.30 and 0.82 for predicting no change", "least_change_taken_as_resolved": "0.45 eV"}}}, "warnings": ["Nothing tests how far the two crystals would react in time, or whether this interface could be grown. Other faces, endings or oxygen contents can give very different values."], "substrate": {"formula": "TiIr3", "space_group": "Pm-3m", "lattice_lengths_A": [3.841, 3.841, 3.841], "face": "(110)", "cells_in_the_ending": 1, "outer_planes_before_relaxing": "Ir₂, TiIr at 1.4 Å, Ir₂ at 2.7 Å", "on_the_relaxed_bare_face": "each element's outermost atom lies at a depth of 0.0 Å for Ir and 1.2 Å for Ti", "bare_work_function_eV": 4.74}, "film": {"formula": "V6Si5", "space_group": "Ibam", "lattice_lengths_A": [7.438, 15.801, 4.793], "face": "(110)", "cells_in_the_ending": 1, "outer_planes_before_relaxing": "Si, V₃Si at 0.6 Å, V at 1.1 Å, V at 1.5 Å", "on_the_relaxed_bare_face": "each element's outermost atom lies at a depth of 0.0 Å for Si and 0.6 Å for V", "note": "The lattice lengths are the unstrained crystal's, and the bare levels the strained film's.", "bare_work_function_eV": 4.88}, "fit": "2 cells of V₆Si₅(110) on 4 of TiIr₃(110), with [001] along [1-12], in 83.4 Å² and 168 atoms; the film is strained by +4.8% and −4.8% in the plane and −0.1% along its normal", "values": {"work_of_separation_J_per_m2": 5.36, "shortest_distance_across_A": 2.34, "contact_potential_eV": 0.13}, "standard_errors": {}, "definitions": {"work_of_separation_J_per_m2": "The energy to part the interface into two relaxed slabs, with the film still strained.", "shortest_distance_across_A": "The shortest distance between an atom of the substrate and one of the film.", "contact_potential_eV": "The film's work function less the substrate's, on the bare faces that join."}, "search": ["the learned potential PET-MAD, with D3's dispersion, relaxed 32 placings of 4 pairs of endings, and has a work of separation of 5.85 J/m² for this one", "TiIr₃ ends, before relaxing and in one cell of its face, in Ir₂, TiIr at 1.4 Å, Ir₂ at 2.7 Å", "V₆Si₅ ends, before relaxing and in one cell of its face, in Si, V₃Si at 0.6 Å, V at 1.1 Å, V at 1.5 Å"], "other_endings": ["in the same DFT with V₆Si₅ ending in Si, Si at 0.4 Å, Si at 0.7 Å, V₃Si at 1.4 Å, which ranks 0.28 J/m² behind: contact potential +0.20 eV and work of separation 5.09 J/m², with a bare work function of 4.95 eV for V₆Si₅ and Si–Ir nearest across (its joined cell's furthest atom, of Si, moved 0.54 Å)", "in the same DFT with TiIr₃ ending in TiIr, Ir₂ at 1.4 Å, TiIr at 2.7 Å, which ranks 1.26 J/m² behind: contact potential +0.56 eV and work of separation 4.10 J/m², with a bare work function of 4.32 eV for TiIr₃ and V–Ir nearest across (its joined cell's furthest atom, of Si, moved 0.57 Å)"], "bonding": "shortest distance across 2.34 Å (Si–Ir, the film's atom first); contacts within 1.17 times their covalent radii and 0.7 Å of both atoms' shortest: Si–Ir 12.0 per nm² at 2.34–2.73 Å, V–Ir 24.0 per nm² at 2.38–2.83 Å, Si–Ti 2.4 per nm² at 2.83–2.92 Å", "structure": {"cell_A": [[7.682, 5.432, 0.0], [-7.682, 5.432, 0.0], [0.0, 0.0, 40.32]], "symbols": "Ti Ir Ir Ir Ti Ir Ir Ir Ti Ir Ir Ir Ti Ir Ir Ir Ti Ir Ir Ir Ti Ir Ir Ir Ti Ir Ir Ir Ti Ir Ir Ir Ti Ir Ir Ir Ti Ir Ir Ir Ti Ir Ir Ir Ti Ir Ir Ir Ti Ir Ir Ir Ti Ir Ir Ir Ti Ir Ir Ir Ti Ir Ir Ir Ti Ir Ir Ir Ti Ir Ir Ir Ti Ir Ir Ir Ti Ir Ir Ir Si Si Si Si V V V V V V Si Si Si Si V V V V V V Si Si Si Si Si Si V V V V V V Si Si Si Si V V V V V V Si Si Si Si Si Si V V V V V V Si Si Si Si V V V V V V Si Si Si Si Si Si V V V V V V Si Si Si Si V V V V V V Si Si", "substrate_atoms": 80, "positions_from_the_learned_potential_A": [[-3.84, 8.15, 7.04], [-3.84, 5.43, 6.99], [-1.92, 9.51, 8.17], [-1.92, 6.79, 8.17], [-3.84, 5.43, 9.59], [-3.84, 8.15, 9.56], [-1.92, 6.79, 10.93], [-1.92, 9.5, 10.93], [-3.84, 8.15, 12.29], [-3.84, 5.43, 12.29], [-1.92, 9.51, 13.64], [-1.92, 6.79, 13.64], [-3.83, 5.45, 15.0], [3.84, 2.73, 15.02], [-1.9, 6.81, 16.31], [5.75, 4.09, 16.41], [-3.85, 8.13, 17.71], [-3.79, 5.48, 17.63], [-1.88, 9.42, 19.12], [-1.76, 6.81, 19.04], [0.0, 2.72, 7.04], [0.0, 10.86, 6.99], [1.92, 4.07, 8.17], [-5.76, 6.79, 8.17], [-0.0, 0.0, 9.59], [0.0, 2.72, 9.56], [1.92, 1.36, 10.93], [1.92, 4.07, 10.93], [0.0, 2.72, 12.29], [0.0, 0.0, 12.29], [1.92, 4.07, 13.64], [-5.76, 6.79, 13.64], [7.67, 5.43, 15.03], [0.0, 2.7, 15.01], [1.91, 1.36, 16.37], [1.94, 4.07, 16.38], [0.02, 2.73, 17.69], [0.02, 0.03, 17.86], [1.81, 4.13, 19.11], [-5.64, 6.73, 19.1], [0.0, 8.15, 7.04], [0.0, 5.43, 6.99], [-5.76, 4.07, 8.17], [1.92, 6.79, 8.17], [-0.0, 5.43, 9.59], [0.0, 8.15, 9.56], [1.92, 6.79, 10.93], [1.92, 9.5, 10.93], [0.0, 8.15, 12.29], [0.0, 5.43, 12.29], [1.92, 9.51, 13.64], [1.92, 6.79, 13.64], [-0.01, 5.42, 15.0], [0.01, 8.17, 15.0], [1.9, 6.76, 16.33], [-5.74, 4.1, 16.34], [0.06, 8.21, 17.63], [-0.07, 5.39, 17.64], [-5.56, 4.11, 19.05], [1.71, 6.75, 19.03], [-3.84, 2.72, 7.04], [3.84, 5.43, 6.99], [-1.92, 4.07, 8.17], [5.76, 6.79, 8.17], [3.84, 5.43, 9.59], [3.84, 8.15, 9.56], [-1.92, 1.36, 10.93], [-1.92, 4.07, 10.93], [3.84, 8.15, 12.29], [3.84, 5.43, 12.29], [-1.92, 4.07, 13.64], [5.76, 6.79, 13.64], [3.85, 5.43, 15.03], [3.83, 8.13, 15.0], [5.77, 6.78, 16.41], [-1.94, 4.06, 16.3], [3.77, 8.08, 17.62], [3.83, 5.4, 17.84], [-2.1, 4.05, 19.01], [-1.94, 1.44, 19.13], [-3.81, 7.81, 33.33], [2.05, 3.89, 32.95], [-1.55, 4.78, 32.26], [1.64, 1.32, 32.2], [-0.02, 2.98, 31.83], [-5.81, 4.39, 31.75], [-3.8, 5.79, 31.78], [0.87, 5.53, 31.32], [3.17, 2.99, 30.97], [-1.62, 4.84, 29.79], [-4.32, 4.48, 29.77], [2.94, 5.01, 29.66], [1.07, 3.58, 29.7], [-3.24, 6.92, 29.6], [-5.96, 6.55, 29.59], [0.79, 5.65, 28.44], [3.18, 3.05, 27.94], [-5.62, 4.25, 27.6], [-3.7, 5.6, 27.6], [0.2, 2.87, 27.55], [-1.41, 4.61, 27.38], [-5.97, 6.54, 26.9], [1.79, 4.67, 26.53], [0.14, 6.44, 26.14], [-3.62, 7.29, 25.78], [-0.48, 3.79, 25.32], [-2.12, 5.52, 25.15], [3.74, 4.15, 25.11], [1.81, 2.78, 25.08], [-5.08, 5.34, 24.72], [1.13, 5.48, 24.24], [-3.66, 7.27, 23.09], [1.34, 1.39, 23.08], [0.78, 7.54, 23.01], [-1.04, 6.12, 23.04], [2.5, 3.96, 22.99], [-0.22, 3.55, 22.87], [-5.13, 5.32, 21.47], [1.17, 5.56, 21.46], [-0.01, 1.31, 20.91], [1.9, 2.67, 21.08], [-1.96, 5.38, 20.99], [-3.63, 7.08, 20.46], [-0.23, 3.73, 20.38], [0.03, 10.53, 33.33], [5.89, 6.61, 32.95], [2.29, 7.49, 32.26], [5.48, 4.03, 32.2], [3.82, 5.69, 31.83], [-1.97, 7.11, 31.75], [0.05, 8.51, 31.78], [-2.97, 2.81, 31.32], [7.01, 5.71, 30.97], [2.22, 7.55, 29.79], [-0.48, 7.19, 29.77], [-0.9, 2.3, 29.66], [4.91, 6.3, 29.7], [0.6, 9.63, 29.6], [-2.12, 9.26, 29.59], [-3.05, 2.93, 28.44], [7.02, 5.76, 27.94], [-1.78, 6.96, 27.6], [0.14, 8.31, 27.6], [4.04, 5.59, 27.55], [2.43, 7.33, 27.38], [-2.13, 9.25, 26.9], [-2.05, 1.96, 26.53], [-3.71, 3.72, 26.14], [0.22, 10.01, 25.78], [3.36, 6.51, 25.3], [1.72, 8.24, 25.15], [-0.1, 1.43, 25.11], [5.65, 5.5, 25.07], [-1.23, 8.05, 24.73], [-2.71, 2.76, 24.25], [0.2, 9.99, 23.06], [5.2, 4.08, 23.09], [-3.06, 4.82, 23.02], [2.81, 8.82, 23.04], [-1.33, 1.26, 22.99], [3.65, 6.24, 22.83], [-1.27, 8.04, 21.44], [-2.69, 2.84, 21.44], [3.83, 4.06, 20.93], [5.74, 5.38, 21.13], [1.89, 8.1, 20.97], [0.19, 9.79, 20.36], [3.65, 6.46, 20.28]], "relaxed_positions_A": [[-3.84, 8.15, 7.04], [-3.84, 5.43, 6.99], [-1.92, 9.51, 8.17], [-1.92, 6.79, 8.17], [-3.84, 5.43, 9.59], [-3.84, 8.15, 9.56], [-1.92, 6.79, 10.93], [-1.92, 9.5, 10.93], [-3.84, 8.15, 12.29], [-3.84, 5.43, 12.29], [-1.92, 9.51, 13.64], [-1.92, 6.79, 13.64], [-3.84, 5.44, 15.0], [3.84, 2.73, 15.02], [-1.91, 6.81, 16.33], [5.76, 4.1, 16.41], [-3.84, 8.14, 17.72], [-3.79, 5.48, 17.61], [-1.91, 9.42, 19.13], [-1.73, 6.79, 19.04], [0.0, 2.72, 7.04], [0.0, 10.86, 6.99], [1.92, 4.07, 8.17], [-5.76, 6.79, 8.17], [-0.0, 0.0, 9.59], [0.0, 2.72, 9.56], [1.92, 1.36, 10.93], [1.92, 4.07, 10.93], [0.0, 2.72, 12.29], [0.0, 0.0, 12.29], [1.92, 4.07, 13.64], [-5.76, 6.79, 13.64], [7.68, 5.44, 15.04], [-0.0, 2.71, 15.02], [1.91, 1.38, 16.38], [1.93, 4.06, 16.39], [0.02, 2.74, 17.7], [0.03, 0.02, 17.88], [1.81, 4.14, 19.12], [-5.65, 6.73, 19.1], [0.0, 8.15, 7.04], [0.0, 5.43, 6.99], [-5.76, 4.07, 8.17], [1.92, 6.79, 8.17], [-0.0, 5.43, 9.59], [0.0, 8.15, 9.56], [1.92, 6.79, 10.93], [1.92, 9.5, 10.93], [0.0, 8.15, 12.29], [0.0, 5.43, 12.29], [1.92, 9.51, 13.64], [1.92, 6.79, 13.64], [-0.01, 5.42, 15.0], [0.0, 8.16, 15.01], [1.9, 6.78, 16.34], [-5.74, 4.09, 16.35], [0.05, 8.23, 17.63], [-0.06, 5.39, 17.61], [-5.55, 4.1, 19.06], [1.7, 6.76, 19.02], [-3.84, 2.72, 7.04], [3.84, 5.43, 6.99], [-1.92, 4.07, 8.17], [5.76, 6.79, 8.17], [3.84, 5.43, 9.59], [3.84, 8.15, 9.56], [-1.92, 1.36, 10.93], [-1.92, 4.07, 10.93], [3.84, 8.15, 12.29], [3.84, 5.43, 12.29], [-1.92, 4.07, 13.64], [5.76, 6.79, 13.64], [3.84, 5.43, 15.03], [3.84, 8.13, 15.01], [5.77, 6.78, 16.42], [-1.94, 4.06, 16.31], [3.78, 8.08, 17.63], [3.82, 5.42, 17.87], [-2.12, 4.07, 19.0], [-1.91, 1.46, 19.15], [-3.8, 7.79, 33.4], [2.07, 3.86, 33.02], [-1.53, 4.75, 32.33], [1.65, 1.29, 32.27], [-0.01, 2.95, 31.9], [-5.8, 4.36, 31.81], [-3.78, 5.77, 31.85], [0.88, 5.5, 31.38], [3.18, 2.97, 31.04], [-1.6, 4.81, 29.86], [-4.31, 4.45, 29.84], [2.95, 4.99, 29.73], [1.08, 3.56, 29.77], [-3.23, 6.89, 29.66], [-5.94, 6.52, 29.65], [0.81, 5.62, 28.51], [3.19, 3.02, 28.01], [-5.61, 4.22, 27.67], [-3.68, 5.57, 27.67], [0.22, 2.84, 27.61], [-1.4, 4.58, 27.45], [-5.96, 6.51, 26.97], [1.8, 4.65, 26.6], [0.15, 6.41, 26.21], [-3.61, 7.27, 25.84], [-0.47, 3.75, 25.37], [-2.1, 5.49, 25.19], [3.74, 4.12, 25.15], [1.82, 2.74, 25.13], [-5.07, 5.3, 24.77], [1.13, 5.48, 24.29], [-3.64, 7.29, 23.09], [1.37, 1.4, 23.12], [0.78, 7.54, 23.04], [-1.03, 6.1, 23.06], [2.47, 3.94, 23.03], [-0.27, 3.55, 22.88], [-5.15, 5.32, 21.5], [1.19, 5.55, 21.47], [-0.0, 1.3, 20.99], [1.9, 2.67, 21.1], [-1.96, 5.38, 21.0], [-3.63, 7.08, 20.44], [-0.24, 3.7, 20.35], [0.04, 10.5, 33.4], [5.91, 6.58, 33.02], [2.31, 7.46, 32.33], [5.49, 4.0, 32.27], [3.83, 5.67, 31.9], [-1.96, 7.08, 31.81], [0.06, 8.48, 31.85], [-2.96, 2.79, 31.38], [7.02, 5.68, 31.04], [2.24, 7.52, 29.86], [-0.47, 7.16, 29.84], [-0.89, 2.27, 29.73], [4.92, 6.27, 29.77], [0.61, 9.61, 29.66], [-2.1, 9.24, 29.65], [-3.03, 2.9, 28.51], [7.03, 5.73, 28.01], [-1.77, 6.94, 27.67], [0.16, 8.29, 27.67], [4.06, 5.56, 27.61], [2.44, 7.3, 27.45], [-2.12, 9.22, 26.97], [-2.04, 1.93, 26.6], [-3.69, 3.69, 26.21], [0.23, 9.98, 25.84], [3.37, 6.47, 25.36], [1.75, 8.21, 25.19], [-0.09, 1.4, 25.16], [5.66, 5.46, 25.13], [-1.22, 8.01, 24.78], [-2.71, 2.76, 24.3], [0.21, 10.0, 23.07], [5.21, 4.09, 23.13], [-3.07, 4.82, 23.04], [2.81, 8.81, 23.06], [-1.35, 1.24, 23.03], [3.6, 6.24, 22.84], [-1.31, 8.04, 21.48], [-2.66, 2.83, 21.44], [3.82, 4.06, 21.01], [5.74, 5.38, 21.15], [1.9, 8.09, 20.98], [0.18, 9.75, 20.36], [3.66, 6.46, 20.25]], "largest_force_eV_per_A": 0.035}, "run_times": ["structure search with the learned potential PET-MAD and D3 (168 atoms): 360 s on 16 vCPUs (AMD EPYC).", "r²SCAN+rVV10 relaxation of a slab in our DFT code, 7 runs (80 to 168 atoms): 37 to 353 s each on 16 vCPUs (AMD EPYC, Intel Xeon).", "r²SCAN+rVV10 single point of a slab in our DFT code, 3 runs (168 atoms): 235 to 260 s each on 60 vCPUs (AMD EPYC, Intel Xeon).", "r²SCAN+rVV10 single point of a slab in our DFT code, 4 runs (80 to 88 atoms): 48 to 141 s each on 16 vCPUs (AMD EPYC, Intel Xeon)."]}